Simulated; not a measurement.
{"material": "Sb(0001) on YVO₄(100) (zircon structure)", "family": "metal films on oxides and halides", "design": {"metal": "Sb(0001)", "substrate": "YVO4(100)"}, "interface": "Sb(0001) on YVO₄(100) (zircon structure)", "metal_structure": "α-arsenic", "model": "A clean film on a clean face, at 0 K. It is strained to a common cell with at least six of its atoms to a layer, and never to a smaller one or a multiple of that, even where the two lattices match, so it usually meets the face at many different sites. The work of adhesion is the work to part them, or twice the metal's surface energy if that is less. The contact angle follows from it by the Young–Dupré equation.", "method": "r²SCAN+rVV10 with PAW at 450 eV, in the DFT code. The learned potential PET-MAD searched for the face's reconstruction and the film's placing, and DFT relaxed the lowest that it found, with the ceramic's lower half held and the film's outer layers rigid. There is no dipole correction. The metal's surface energy is for the film's own strain, by r²SCAN+rVV10, with its own PAW datasets and a smooth cutoff centred on 300 eV. The crystal was strained in the plane as the film is, and its planes' spacing was relaxed. A slab of eight such planes, with one cell in the plane and so no room to reconstruct, was relaxed along its normal, and counted from that crystal. Left free, its planes had moved sideways by under 0.5 Å. With no strain that method gives 0.29 J/m², against 0.30 at 450 eV in the DFT code. Each material's crystal, the ceramic's surface energy and an insulator's band edges were calculated once beforehand, and aren't among this design's timed runs. The crystals and edges are from the DFT code, and a surface energy whose method isn't given above is from the DFT code.", "check_against_measurements": {"summary": "The work of adhesion was compared with published wetting, mostly read at second hand (Harding 1970, Ogino 1973, Li 1992, Gladkikh 2015, and others). Nearly all is of liquid drops, whose works were divided by 0.78, the median ratio of the liquids' measured tensions to the calculated surface energies. On 46 pairs, changes were 0.73 J/m² off, against 0.84 for predicting none, but changes of substrate alone were no better than predicting none, and Fe, Co and Ni on silica came out about 1 J/m² too low. So the least change is supported only for a change of metal. A single contact angle, fitted to all pairs, does better, at 0.60. Pairs that reacted in the laboratory were left out, though some are allowed here, such as Ti on MgO. The angle was not scored, and the height and the barrier are unchecked. Three pairs that were found later, on Y₂O₃ and BaTiO₃, were missed by 0.4 to 0.6 J/m², and leave those figures nearly as they are. Only 16 of the listed crystals were compared, so the rest are unchecked, as are films of Sb, Bi and compounds.", "properties": {"work of adhesion": {"bar": "missed, with an error in a change of 0.73 J/m² where at most 0.45 was allowed, and 73% of signs right where 80% were needed", "least_change_taken_as_resolved": "0.8 J/m²"}}, "failed": {"a work of adhesion's change between two substrates": "an error in a change of 0.68 J/m², against a bar of 0.45 and 0.60 for predicting no change"}}, "warnings": ["A barrier below about 1 eV may be no barrier at all, since r²SCAN's Fermi level stops near its own conduction edge, which lies up to 0.8 eV below HSE06's.", "There is no Hubbard U, and no spin unless the metal is a magnet, so electrons that pass to the oxide's cations are poorly described."], "caution": "Some of these results are doubtful; see the notes after them.", "work_of_adhesion_J_per_m2": 0.32, "work_to_part_J_per_m2": 0.32, "work_to_part_before_sides_relax_J_per_m2": 0.33, "work_to_part_by_PET_MAD_J_per_m2": 0.2, "given_back_as_sides_relax_J_per_m2": {"film": 0.01, "ceramic": 0.01}, "contact_angle_degrees": 63, "metal_surface_energy_J_per_m2": 0.22, "ceramic_surface_energy_mean_of_both_faces_J_per_m2": 0.79, "first_layer_above_highest_ceramic_atom_angstrom": 2.5, "first_layer_to_nearest_ceramic_atom": {"Sb–O": {"least_angstrom": 3.11, "mean_angstrom": 3.42, "film_atoms": 6, "film_atoms_near_the_least": 4, "near_means_within_angstrom": 0.35}, "Sb–Y": {"least_angstrom": 4.22, "mean_angstrom": 4.35, "film_atoms": 6, "film_atoms_near_the_least": 6, "near_means_within_angstrom": 0.35}, "Sb–V": {"least_angstrom": 4.07, "mean_angstrom": 4.32, "film_atoms": 6, "film_atoms_near_the_least": 4, "near_means_within_angstrom": 0.35}}, "in_the_top_angstrom_of_a_cell_of_the_bare_face": "2 O", "area_angstrom2": 89.1, "film_principal_strains": [-0.0339, -0.0522], "angle_as_laid_between_film_shortest_in_plane_bond_and_face_shortest_repeat_degrees": 0.0, "k_mesh": [4, 2, 1], "electron_barrier_with_HSE06_edges_eV": 0.29, "ceramic_HSE06_gap_on_its_mesh_eV": 4.5, "barrier_range_over_the_middle_atoms_eV": 0.14, "barrier_definition": "The bulk's HSE06 conduction edge, lined up on the electrostatic potential at the slab's middle atoms, less the slab's r²SCAN+rVV10 Fermi level. The range is the span of those atoms' line-ups. That span is between single sites of a thin, relaxed slab, and isn't the mean's error. In 173 test designs the innermost atoms alone moved the mean by at most about 0.25 eV.", "bulk_HSE06_and_r2SCAN_edges_seconds_on_16_CPUs": 278, "crystals": ["YVO₄ is indexed in I41/amd, with a = 7.105 Å, c = 6.272 Å, as DFT relaxed it. It started from the Crystallography Open Database's entry 9009764, which PET-MAD relaxed first.", "Sb is indexed in R-3m, with a = 4.328 Å, c = 11.344 Å, as DFT relaxed it. It started from the Crystallography Open Database's entry 9009655, which PET-MAD relaxed first."], "structure_relaxed_by_PET_MAD": {"cell_angstrom": [[0.0, 7.105, 0.0], [-12.544, 0.0, 0.0], [0.0, 0.0, 32.801]], "elements": ["O", "O", "O", "O", "Y", "Y", "Y", "Y", "V", "V", "O", "O", "V", "V", "O", "O", "O", "O", "O", "O", "O", "O", "O", "O", "O", "O", "O", "O", "Y", "Y", "Y", "Y", "V", "V", "V", "V", "O", "O", "O", "O", "O", "O", "O", "O", "O", "O", "O", "O", "O", "O", "O", "O", "Y", "Y", "Y", "Y", "V", "V", "V", "V", "O", "O", "O", "O", "O", "O", "O", "O", "O", "O", "O", "O", "Sb", "Sb", "Sb", "Sb", "Sb", "Sb", "Sb", "Sb", "Sb", "Sb", "Sb", "Sb", "Sb", "Sb", "Sb", "Sb", "Sb", "Sb", "Sb", "Sb", "Sb", "Sb", "Sb", "Sb", "Sb", "Sb", "Sb", "Sb", "Sb", "Sb", "Sb", "Sb", "Sb", "Sb", "Sb", "Sb"], "positions_angstrom": [[-1.967, 0.005, 5.5], [-8.239, 0.005, 5.5], [-2.737, 3.553, 5.5], [-9.009, 3.553, 5.5], [-4.665, 3.552, 6.821], [-10.937, 3.552, 6.821], [-6.311, 0.001, 6.82], [-0.039, 0.001, 6.82], [-3.121, 0.001, 6.69], [-9.393, 0.001, 6.69], [-4.264, 5.805, 6.63], [-10.536, 5.805, 6.63], [-1.582, 3.554, 6.689], [-7.854, 3.554, 6.689], [-4.265, 1.301, 6.636], [-10.537, 1.301, 6.636], [-0.437, 2.254, 6.631], [-6.709, 2.254, 6.631], [-0.438, 4.854, 6.63], [-6.71, 4.854, 6.63], [-2.064, 7.101, 8.069], [-8.335, 7.101, 8.069], [-2.638, 3.553, 8.068], [-8.91, 3.553, 8.068], [-5.8, 7.104, 9.008], [-12.072, 7.104, 9.008], [-5.176, 3.552, 9.008], [-11.448, 3.552, 9.008], [-1.568, 0.0, 10.316], [-7.84, 0.0, 10.316], [-3.136, 3.552, 10.316], [-9.408, 3.552, 10.316], [-6.272, 3.552, 10.316], [0.0, 3.552, 10.316], [-4.704, 0.0, 10.316], [-10.976, 0.0, 10.316], [-1.09, 4.863, 10.316], [-7.362, 4.863, 10.316], [-3.614, 5.794, 10.316], [-9.886, 5.794, 10.316], [-1.09, 2.241, 10.316], [-7.362, 2.241, 10.316], [-3.614, 1.311, 10.316], [-9.886, 1.311, 10.316], [-5.172, 3.551, 11.64], [-11.442, 3.55, 11.638], [-5.806, -0.0, 11.638], [-12.076, 0.0, 11.64], [-2.635, 3.543, 12.595], [-8.906, 3.53, 12.588], [-2.069, 7.107, 12.596], [-8.341, 7.081, 12.589], [-4.677, 3.55, 13.81], [-10.946, 3.526, 13.798], [-6.302, 7.079, 13.8], [-0.028, 7.104, 13.81], [-3.122, 7.101, 13.96], [-9.397, 7.076, 13.951], [-1.582, 3.55, 13.959], [-7.852, 3.526, 13.951], [-4.255, 1.299, 14.022], [-10.53, 1.28, 14.004], [-0.443, 2.247, 14.019], [-6.716, 2.224, 14.012], [-4.26, 5.798, 14.004], [-10.533, 5.776, 14.01], [-0.452, 4.854, 14.01], [-6.719, 4.834, 14.009], [-1.976, 0.004, 15.184], [-8.251, -0.049, 15.174], [-2.731, 3.567, 15.181], [-9.0, 3.505, 15.171], [-13.789, 5.158, 17.657], [-11.742, 8.662, 17.663], [-18.002, 5.109, 17.662], [-15.953, 8.709, 17.659], [-22.229, 5.176, 17.658], [-20.055, 8.726, 17.656], [-13.827, 9.866, 19.23], [-11.738, 6.32, 19.323], [-18.003, 9.874, 19.326], [-15.911, 6.31, 19.228], [-22.188, 9.874, 19.22], [-20.094, 6.319, 19.221], [-13.825, 7.438, 22.01], [-11.734, 3.886, 22.01], [-18.006, 7.438, 22.01], [-15.915, 3.886, 22.01], [-22.187, 7.438, 22.01], [-20.097, 3.886, 22.01], [-13.825, 5.07, 23.52], [-11.734, 8.622, 23.52], [-18.006, 5.07, 23.52], [-15.915, 8.622, 23.52], [-22.187, 5.07, 23.52], [-20.097, 8.622, 23.52], [-13.825, 9.806, 25.791], [-11.734, 6.254, 25.791], [-18.006, 9.806, 25.791], [-15.915, 6.254, 25.791], [-22.187, 9.806, 25.791], [-20.097, 6.254, 25.791], [-13.825, 7.438, 27.301], [-11.734, 3.886, 27.301], [-18.006, 7.438, 27.301], [-15.915, 3.886, 27.301], [-22.187, 7.438, 27.301], [-20.097, 3.886, 27.301]]}, "structure_relaxed_by_DFT": {"cell_angstrom": [[0.0, 7.105, 0.0], [-12.544, 0.0, 0.0], [0.0, 0.0, 32.801]], "elements": ["O", "O", "O", "O", "Y", "Y", "Y", "Y", "V", "V", "O", "O", "V", "V", "O", "O", "O", "O", "O", "O", "O", "O", "O", "O", "O", "O", "O", "O", "Y", "Y", "Y", "Y", "V", "V", "V", "V", "O", "O", "O", "O", "O", "O", "O", "O", "O", "O", "O", "O", "O", "O", "O", "O", "Y", "Y", "Y", "Y", "V", "V", "V", "V", "O", "O", "O", "O", "O", "O", "O", "O", "O", "O", "O", "O", "Sb", "Sb", "Sb", "Sb", "Sb", "Sb", "Sb", "Sb", "Sb", "Sb", "Sb", "Sb", "Sb", "Sb", "Sb", "Sb", "Sb", "Sb", "Sb", "Sb", "Sb", "Sb", "Sb", "Sb", "Sb", "Sb", "Sb", "Sb", "Sb", "Sb", "Sb", "Sb", "Sb", "Sb", "Sb", "Sb"], "positions_angstrom": [[-1.967, 0.005, 5.5], [-8.239, 0.005, 5.5], [-2.737, 3.553, 5.5], [-9.009, 3.553, 5.5], [-4.665, 3.552, 6.821], [-10.937, 3.552, 6.821], [-6.311, 0.001, 6.82], [-0.039, 0.001, 6.82], [-3.121, 0.001, 6.69], [-9.393, 0.001, 6.69], [-4.264, 5.805, 6.63], [-10.536, 5.805, 6.63], [-1.582, 3.554, 6.689], [-7.854, 3.554, 6.689], [-4.265, 1.301, 6.636], [-10.537, 1.301, 6.636], [-0.437, 2.254, 6.631], [-6.709, 2.254, 6.631], [-0.438, 4.854, 6.63], [-6.71, 4.854, 6.63], [-2.064, 7.101, 8.069], [-8.335, 7.101, 8.069], [-2.638, 3.553, 8.068], [-8.91, 3.553, 8.068], [-5.8, 7.104, 9.008], [-12.072, 7.104, 9.008], [-5.176, 3.552, 9.008], [-11.448, 3.552, 9.008], [-1.568, 0.0, 10.316], [-7.84, 0.0, 10.316], [-3.136, 3.552, 10.316], [-9.408, 3.552, 10.316], [-6.272, 3.552, 10.316], [0.0, 3.552, 10.316], [-4.704, 0.0, 10.316], [-10.976, 0.0, 10.316], [-1.09, 4.863, 10.316], [-7.362, 4.863, 10.316], [-3.614, 5.794, 10.316], [-9.886, 5.794, 10.316], [-1.09, 2.241, 10.316], [-7.362, 2.241, 10.316], [-3.614, 1.311, 10.316], [-9.886, 1.311, 10.316], [-5.171, 3.551, 11.632], [-11.443, 3.55, 11.632], [-5.805, -0.002, 11.632], [-12.077, -0.002, 11.632], [-2.642, 3.548, 12.564], [-8.915, 3.53, 12.558], [-2.064, 7.104, 12.564], [-8.335, 7.078, 12.558], [-4.682, 3.546, 13.814], [-10.954, 3.524, 13.807], [-6.296, 7.076, 13.806], [-0.024, 7.098, 13.813], [-3.119, 7.099, 13.926], [-9.395, 7.073, 13.917], [-1.587, 3.547, 13.927], [-7.855, 3.52, 13.917], [-4.257, 1.295, 13.988], [-10.527, 1.278, 13.963], [-0.45, 2.24, 13.972], [-6.714, 2.221, 13.968], [-4.256, 5.792, 13.966], [-10.536, 5.773, 13.975], [-0.449, 4.847, 13.982], [-6.723, 4.83, 13.97], [-1.982, -0.002, 15.149], [-8.261, -0.051, 15.139], [-2.725, 3.556, 15.15], [-8.99, 3.495, 15.139], [-13.773, 5.155, 17.646], [-11.737, 8.664, 17.654], [-18.009, 5.111, 17.654], [-15.971, 8.708, 17.647], [-22.247, 5.182, 17.656], [-20.041, 8.733, 17.656], [-13.838, 9.862, 19.201], [-11.746, 6.326, 19.325], [-17.999, 9.878, 19.325], [-15.908, 6.309, 19.2], [-22.186, 9.881, 19.202], [-20.103, 6.328, 19.204], [-13.825, 7.448, 21.966], [-11.734, 3.896, 21.966], [-18.006, 7.448, 21.966], [-15.916, 3.896, 21.966], [-22.187, 7.448, 21.966], [-20.097, 3.896, 21.966], [-13.825, 5.08, 23.477], [-11.734, 8.632, 23.477], [-18.006, 5.08, 23.477], [-15.916, 8.632, 23.477], [-22.187, 5.08, 23.477], [-20.097, 8.632, 23.477], [-13.825, 9.816, 25.748], [-11.734, 6.264, 25.748], [-18.006, 9.816, 25.748], [-15.916, 6.264, 25.748], [-22.187, 9.816, 25.748], [-20.097, 6.264, 25.748], [-13.825, 7.448, 27.258], [-11.734, 3.896, 27.258], [-18.006, 7.448, 27.258], [-15.916, 3.896, 27.258], [-22.187, 7.448, 27.258], [-20.097, 3.896, 27.258]]}, "notes_on_the_results": {"warnings": ["To fit the cell, the film's area is reduced by over 5%. The metal's surface energy is that strained film's. The comparison with measurements used unstrained ones, so it doesn't test this one.", "The work to part, the contact angle and any cap on the work of adhesion are the strained film's too. A thick film or a drop would shed the strain, and its values would need a less strained cell."]}, "run_times": ["search of a film's placings with PET-MAD (108 atoms): 83 s on 16 vCPUs (Intel Xeon).", "r²SCAN+rVV10 relaxation of a slab, 5 runs (36 to 108 atoms): 47 to 177 s each on 16 vCPUs (AMD EPYC).", "r²SCAN+rVV10 levels of a slab (108 atoms): 158 s on 16 vCPUs (Intel Xeon).", "r²SCAN+rVV10 relaxation of a metal's crystal and slab, 4 runs (8 atoms): 15 to 59 s each on 16 vCPUs (AMD EPYC, Intel Xeon)."]}